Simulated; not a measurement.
{"material": "Pt₂Sn₃ on CdS(0001)", "family": "metallic compounds on III–V and II–VI semiconductors", "design": {"semiconductor": "CdS", "face": "(0001)", "contact": "Pt2Sn3"}, "name": "Pt₂Sn₃ on CdS(0001)", "semiconductor": "CdS", "semiconductor_face": "(0001)", "contact": "Pt2Sn3", "contact_structure": "relaxed from COD 1522860", "contact_space_group": "P6_3/mmc", "spin": "none, so any magnetic order is left out", "terminating_element": null, "segregated_element": null, "method": "Periodic cells of alternating semiconductor and contact, each with two interfaces and its own orientation of the contact, which takes the strain. The learned potential PET-MAD chose each cell's endings and arrangement. Our DFT code then relaxed all but the semiconductor's middle in r²SCAN (PAW, 480 eV). A barrier joins r²SCAN's Fermi level to the bulk's HSE06 band edges through the electrostatic potential in that middle, with spin–orbit coupling in the valence edge. It is the named face's, and the interface energy is the mean of that face's and the opposite one's. The interface energy is against the bulk semiconductor and the strained contact, whose strain energy is the learned potential's, at the chemical potentials given, which are in the middle of any range that is left free, and against the pure element for any added atoms. That with no reservoir has each cell at the potentials that favour it least, of those that the two crystals allow. A relaxation has settled once its forces are under 0.12 eV/Å and the next step promises under 0.03 eV, or once they are under 0.35 eV/Å and two steps have gained under 0.03 eV.", "check_against_measurements": {"summary": "This method failed its comparison with measurements on such contacts. Against 47 published barriers of cleanly laid contacts on III–V crystals, nearly all pure metals and two on an antimony-covered face, it was 0.30 eV off (root mean square), and 0.19 eV too low on average. The difference between two contacts on one crystal was 0.22 eV off, which is worse than the 0.17 eV of predicting none, though the difference between two semiconductors under one metal did beat that. These compounds, the ordered alloys and interface energies are unchecked. So these values are this method's, and aren't known to be a real contact's.", "properties": {}}, "notes": ["with one cell, the barrier is that of the arrangement found, and another search could give a different one", "on this polar face the barrier is rough, as the potential's slope in the semiconductor's middle is followed in a straight line to the face", "every interface is clean and at 0 K; the search lets the outer 3 to 4 Å of each crystal mix, which for a reactive metal can take up most or all of the contact, as that may be only 11 Å thick", "the search is short and can miss the lowest arrangement, and the barriers have no image lowering or band bending", "the k-mesh is shifted to leave out the zone's centre, so states at a band's very edge aren't sampled; a negative barrier means that the Fermi level lies in the band, and its size is rough", "VASP supplied the band edges' small steps from the k-mesh to the true extrema, and the spin–orbit shift", "the search could add or remove outer atoms, so the element that meets the contact needn't be the one that usually ends this face", "the comparison with measurements above has no II–VI crystal; in a separate one, electron barriers on ZnS, ZnTe and CdTe were nearly 0.4 eV too low"], "caution": "Some of these results are doubtful; see the notes after them.", "electron_barrier_eV": -0.14, "hole_barrier_eV": 2.3, "hse06_band_gap_eV": 2.16, "interface_energy_J_per_m2": 0.31, "interface_energy_with_no_reservoir_J_per_m2": 0.46, "values_are": "means over the cells", "cells_without_a_result": 0, "barrier_standard_error_eV": 0.14, "barrier_standard_error_is": "from the 0.14 eV by which such a contact's cells usually scatter", "chemical_potentials_against_the_elements_eV": {"Cd": -0.81, "S": -0.81, "Pt": -0.73, "Sn": -0.49}, "cells": [{"contact_face": "(0001)", "contact_strains_percent": [-4.6, -4.6], "area_angstrom2": 45.2, "formula": "Cd23Pt12S24Sn18", "electron_barrier_eV": -0.14, "hole_barrier_eV": 2.3, "interface_energy_J_per_m2": 0.31, "rough_electron_barrier_at_the_opposite_face_eV": -0.17, "k_mesh": [4, 4, 1], "largest_force_eV_per_angstrom": 0.072, "relaxation_settled": true, "thickest_mixed_layer_angstrom": 0.0, "contact_atoms": 30, "contact_atoms_over_3.6_angstrom_from_the_semiconductors": 22, "structure_from_the_learned_potential": {"lattice_angstrom": [[0.0, 7.223, 0.0], [-6.256, -3.612, 0.0], [0.028, -0.021, 40.872]], "species": ["Sn", "Sn", "Sn", "Pt", "Pt", "Pt", "Sn", "Sn", "Sn", "S", "S", "S", "Cd", "Cd", "Cd", "S", "S", "S", "Cd", "Cd", "Cd", "S", "S", "S", "Cd", "Cd", "Cd", "S", "S", "S", "Cd", "Cd", "Cd", "S", "S", "S", "Cd", "Cd", "Cd", "S", "S", "S", "Cd", "Cd", "Cd", "S", "S", "S", "Cd", "Cd", "Cd", "S", "S", "S", "Cd", "Cd", "Sn", "Sn", "Sn", "Pt", "Pt", "Pt", "Sn", "Sn", "Sn", "Pt", "Pt", "Pt", "Sn", "Sn", "Sn", "Sn", "Sn", "Sn", "Pt", "Pt", "Pt"], "cartesian_positions_angstrom": [[-0.012, 4.829, -17.447], [-4.184, -2.398, -17.448], [-2.1, 1.217, -17.447], [-0.01, 0.01, -16.043], [-4.181, 0.01, -16.044], [-2.096, 3.621, -16.044], [-0.009, 2.418, -14.88], [-4.18, 2.417, -14.879], [-2.094, -1.194, -14.88], [-2.1, 6.023, -12.262], [-0.015, 2.411, -12.262], [-4.185, 2.41, -12.261], [-2.1, 3.614, -11.402], [-0.015, 0.002, -11.402], [-4.185, 0.002, -11.402], [-2.092, 3.614, -8.879], [-0.007, 7.226, -8.879], [-4.177, 0.003, -8.879], [-4.178, 2.41, -8.026], [-2.093, 6.022, -8.026], [-0.007, 2.41, -8.026], [-6.256, -1.204, -5.5], [-2.085, 6.019, -5.5], [-4.17, 2.408, -5.5], [-4.17, 0.0, -4.666], [0.0, 0.0, -4.666], [-2.085, 3.612, -4.666], [-4.17, 0.0, -2.112], [0.0, 0.0, -2.112], [-2.085, 3.612, -2.112], [-6.256, -1.204, -1.277], [-2.085, 6.019, -1.277], [-4.17, 2.408, -1.277], [-6.256, -1.204, 1.277], [-2.085, 6.019, 1.277], [-4.17, 2.408, 1.277], [-4.17, 0.0, 2.112], [0.0, 0.0, 2.112], [-2.085, 3.612, 2.112], [-4.17, 0.0, 4.666], [0.0, 0.0, 4.666], [-2.085, 3.612, 4.666], [-6.256, -1.204, 5.5], [-2.085, 6.019, 5.5], [-4.17, 2.408, 5.5], [-4.165, 2.405, 8.047], [-6.25, -1.208, 8.082], [-2.08, 6.015, 8.082], [-4.166, 0.013, 8.836], [-2.094, 3.599, 8.838], [-6.238, 3.6, 8.839], [-4.158, 0.111, 11.414], [-2.178, 3.546, 11.418], [-6.14, 3.546, 11.417], [-2.073, 6.014, 12.051], [-6.245, -1.209, 12.052], [-4.157, 0.115, 14.064], [-2.178, 3.544, 14.066], [-6.136, 3.544, 14.067], [-6.242, -1.212, 15.055], [-2.072, 6.011, 15.056], [-4.157, 2.399, 15.308], [-2.038, 1.176, 16.558], [-4.158, -2.377, 16.559], [-0.02, 4.789, 16.56], [-6.246, -1.212, 17.95], [-2.076, 6.011, 17.95], [-4.163, 2.399, 18.053], [-4.161, -0.027, 19.067], [-6.262, 3.613, 19.066], [-2.06, 3.612, 19.066], [-6.247, -1.214, 20.926], [-2.076, 6.009, 20.926], [-4.162, 2.398, 20.909], [-4.163, -0.007, 21.99], [-6.246, 3.599, 21.99], [-2.081, 3.599, 21.99]]}, "structure_relaxed_in_r2scan": {"lattice_angstrom": [[0.0, 7.223, 0.0], [-6.256, -3.612, 0.0], [-0.006, -0.004, 40.802]], "species": ["Sn", "Sn", "Sn", "Pt", "Pt", "Pt", "Sn", "Sn", "Sn", "S", "S", "S", "Cd", "Cd", "Cd", "S", "S", "S", "Cd", "Cd", "Cd", "S", "S", "S", "Cd", "Cd", "Cd", "S", "S", "S", "Cd", "Cd", "Cd", "S", "S", "S", "Cd", "Cd", "Cd", "S", "S", "S", "Cd", "Cd", "Cd", "S", "S", "S", "Cd", "Cd", "Cd", "S", "S", "S", "Cd", "Cd", "Sn", "Sn", "Sn", "Pt", "Pt", "Pt", "Sn", "Sn", "Sn", "Pt", "Pt", "Pt", "Sn", "Sn", "Sn", "Sn", "Sn", "Sn", "Pt", "Pt", "Pt"], "cartesian_positions_angstrom": [[-0.006, 4.827, -17.404], [-4.181, -2.406, -17.404], [-2.095, 1.211, -17.402], [-0.03, 0.018, -15.995], [-4.205, 0.021, -15.995], [-2.12, 3.632, -15.995], [-0.046, 2.433, -14.892], [-4.212, 2.433, -14.891], [-2.13, -1.175, -14.892], [-2.084, 6.017, -12.263], [0.001, 2.406, -12.263], [-4.169, 2.405, -12.262], [-2.085, 3.61, -11.437], [-0.0, -0.002, -11.437], [-4.17, -0.002, -11.437], [-2.087, 3.611, -8.885], [-0.002, 7.223, -8.886], [-4.172, -0.0, -8.885], [-4.173, 2.408, -8.05], [-2.088, 6.02, -8.05], [-0.002, 2.408, -8.05], [-6.256, -1.204, -5.5], [-2.085, 6.019, -5.5], [-4.17, 2.408, -5.5], [-4.17, 0.0, -4.666], [0.0, 0.0, -4.666], [-2.085, 3.612, -4.666], [-4.17, 0.0, -2.112], [0.0, 0.0, -2.112], [-2.085, 3.612, -2.112], [-6.256, -1.204, -1.277], [-2.085, 6.019, -1.277], [-4.17, 2.408, -1.277], [-6.256, -1.204, 1.277], [-2.085, 6.019, 1.277], [-4.17, 2.408, 1.277], [-4.17, 0.0, 2.112], [0.0, 0.0, 2.112], [-2.085, 3.612, 2.112], [-4.17, 0.0, 4.666], [0.0, 0.0, 4.666], [-2.085, 3.612, 4.666], [-6.256, -1.204, 5.5], [-2.085, 6.019, 5.5], [-4.17, 2.408, 5.5], [-4.167, 2.405, 8.029], [-6.254, -1.204, 8.063], [-2.084, 6.017, 8.063], [-4.168, 0.014, 8.868], [-2.097, 3.601, 8.868], [-6.238, 3.601, 8.862], [-4.174, 0.11, 11.432], [-2.183, 3.56, 11.433], [-6.166, 3.56, 11.424], [-2.086, 6.021, 12.079], [-6.258, -1.205, 12.08], [-4.162, 0.099, 14.107], [-2.168, 3.552, 14.107], [-6.136, 3.541, 14.095], [-6.253, -1.215, 15.051], [-2.076, 6.021, 15.051], [-4.158, 2.399, 15.286], [-2.043, 1.177, 16.592], [-4.153, -2.39, 16.599], [-0.008, 4.788, 16.599], [-6.258, -1.212, 17.959], [-2.082, 6.022, 17.958], [-4.174, 2.407, 18.061], [-4.174, -0.016, 19.054], [-6.268, 3.616, 19.063], [-2.076, 3.619, 19.053], [-6.23, -1.22, 20.908], [-2.062, 5.999, 20.908], [-4.144, 2.389, 20.911], [-4.142, -0.023, 21.96], [-6.232, 3.595, 21.955], [-2.054, 3.593, 21.96]]}}], "notes_on_the_results": {"notes": ["at electron barriers under 0.18 eV the Fermi level is inside r²SCAN's own conduction band, whose electrons may hold the barrier up", "the search could add or remove atoms at the chemical potentials given, as if from a reservoir, and the interface energy includes what that gained; had the two crystals been their only source, with pure elements left over, the same cells would give 0.46 J/m², or less if those elements reacted in turn", "the calculated gap is 0.2 to 0.4 eV narrower than the measured one"]}, "run_times": ["structure search with the learned potential PET-MAD (77 atoms): 694 s on 16 vCPUs (AMD EPYC).", "r²SCAN relaxation in our DFT code (77 atoms): 80 s on 16 vCPUs (Intel Xeon).", "r²SCAN single point in our DFT code (77 atoms): 209 s on 16 vCPUs (AMD EPYC)."]}